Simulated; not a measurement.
{"formula": "Ti2InC", "space_group": "P6_3/mmc", "property": "the phonon spectrum, its stability, and the vibrational entropy and zero-point energy", "method": {"name": "harmonic phonons, starting from the crystal as relaxed in r²SCAN", "program": "dft", "settings": {"functional": "PBEsol"}, "run_in": "PBEsol", "as_run": ["The crystal was first relaxed again in that method, from 15.01 to 14.67 Å³ per atom."], "by_quantity": ["standard entropy: PBEsol, harmonic, at 298 K, on the crystal relaxed again in that", "heat capacity: PBEsol, harmonic, at constant volume, at 298 K, on the crystal relaxed again in that", "highest phonon at Γ without LO–TO splitting: PBEsol, harmonic, on the crystal relaxed again in that"], "in_general": "Force constants come from frozen waves, after relaxing the crystal again if the functional is another, and the LO–TO splitting from Born charges. Anharmonicity is left out, so a structure that heat keeps stable can have imaginary modes. Soft modes depend strongly on the cell, and therefore on the functional. Nine in ten simple crystals' entropies lie within 6% of measured ones (76 tests; CRC Handbook; Robie and Hemingway, 1995). The DFT code gives the forces and Born charges. Our own scripts find the force constants and frequencies at the calculated wavevectors. phonopy interpolates between them, and the scripts sum over its modes."}, "notes": ["Dispersion: every mode's frequency in cm⁻¹ along three lines from Γ, in the reciprocal axes of the conventional cell, up to the wave that doubles the primitive cell. A point with * is interpolated."], "values": {"has_no_imaginary_phonon_by_PBEsol": true, "lowest_optical_phonon_at_Γ_(negative_if_imaginary)_by_PBEsol_in_cm⁻¹": 67, "highest_phonon_at_Γ_without_the_LO_shift_by_PBEsol_in_cm⁻¹": 651, "lowest_phonon_among_the_waves_that_double_the_cell_(negative_if_imaginary)_by_PBEsol_in_cm⁻¹": 43, "most_imaginary_phonon_(negative_or_0_if_there_is_none)_by_PBEsol_in_cm⁻¹": 0, "top_of_the_phonon_spectrum_by_PBEsol_in_cm⁻¹": 665, "mean_phonon_frequency_by_PBEsol_in_cm⁻¹": 317, "ratio_of_the_lowest_phonon_gap's_upper_edge_to_its_lower_(1_if_there_is_no_gap)_by_PBEsol": 1.06, "zero-point_energy_by_PBEsol_in_meV_per_atom": 59.0, "vibrational_entropy_at_298_K_by_PBEsol_in_J/(K·mol_of_atoms)": 22.3, "harmonic_heat_capacity_at_298_K_by_PBEsol_in_J/(K·mol_of_atoms)": 20.0}, "structure": {"cell": {"a": 3.132, "c": 14.138}, "sites": [["Ti", "4f", "1/3", "2/3", 0.5785], ["In", "2c", "1/3", "2/3", 0.25], ["C", "2a", 0, 0, 0]], "relaxed_in": "r²SCAN", "starting_structure": "a calculated one from the Materials Project"}, "notes_on_the_results": {"notes": ["Harmonic phonons with PBEsol, by frozen waves at 8 distinct wavevectors, interpolated by phonopy from a superlattice that is at least 12 Å across. The crystal was first relaxed again in that method, from 15.01 to 14.67 Å³ per atom. The electrons are smeared by 0.15 eV, which weakens any anomaly that comes from the Fermi surface.", "Structure in PBEsol: {\"group\": \"P6_3/mmc\", \"cell\": {\"a\": 3.108, \"c\": 14.033}, \"sites\": [[\"Ti\", \"4f\", \"1/3\", \"2/3\", 0.5786], [\"In\", \"2c\", \"1/3\", \"2/3\", 0.25], [\"C\", \"2a\", 0, 0, 0]]} Neighbours: Ti has 3 C at 2.11 Å, 9 Ti (3 at 2.84 and 6 at 3.11 Å) and 3 In at 3.00 Å. In has 6 Ti at 3.00 Å and 6 In at 3.11 Å [anticuboctahedron]. C has 6 Ti at 2.11 Å [CTi₆ octahedron, angles 85 to 95°].", "Stability: no mode is imaginary at the wavevectors that were calculated, and the interpolation finds none between them, though it can miss a weak instability to a uniform strain.", "At Γ the optical modes are at 67 (×2), 87 (×2), 99 (×2), 128, 147, 197, 267 (×2), 271 (×2), 372, 380, 598, 606, 649 (×2) and 651 (×2) cm⁻¹. The whole spectrum's top is 665 cm⁻¹.", "On the zone's boundary, where a wave doubles the cell, the lowest mode at each point is 43 cm⁻¹ at A, 82 cm⁻¹ at M and 82 cm⁻¹ at L. The softest has 61% of its kinetic energy on In and 35% on Ti, and moves the atoms mostly perpendicular to c. In moves furthest.", "Branches, with each element's share of their kinetic energy: 16 from 0 to 318 cm⁻¹ (60% Ti, 37% In); 2 from 336 to 380 cm⁻¹ (99% Ti); 2 from 556 to 606 cm⁻¹ (91% C); 4 from 644 to 665 cm⁻¹ (93% C). The widest gap between them spans 176 cm⁻¹. The lowest gap runs from 318 to 336 cm⁻¹, and the frequency of its upper edge is 1.06 times that of its lower edge.", "The mean frequency is 317 cm⁻¹. By element it is 279 for Ti, 116 for In and 596 for C. At 298 K the root-mean-square displacement along one axis, averaged over all directions, is 0.057 Å for Ti, 0.077 Å for In and 0.064 Å for C.", "The zero-point energy is 59.0 meV per atom, and the vibrational free energy, with it, is 27 meV per atom at 298 K, −69 at 600 K and −252 at 1000 K. At 298 K the entropy is 22.3 and the heat capacity at constant volume 20.0 J/(K·mol of atoms), which is 80% of 3R. These leave out anharmonicity, thermal expansion and the electrons' part.", "Along (ζ, 0, 0), ζ = 0: 0 (×3), 67 (×2), 87 (×2), 99 (×2), 128, 147, 197, 267 (×2), 271 (×2), 372, 380, 598, 606, 649 (×2), 651 (×2); ζ = 1/8*: 54, 58, 71, 79, 83, 116, 117, 121, 150, 155, 159, 189, 269, 271, 281, 283, 366, 374, 597, 602, 646, 646, 650, 651; ζ = 1/4: 74, 78, 106, 109, 121, 123, 174, 176, 181, 187, 231, 232, 271, 272, 300, 302, 353, 360, 589, 590, 644, 646, 651 (×2); ζ = 3/8*: 80, 81, 121, 126, 137, 143, 212, 215, 224, 226, 266, 267, 267, 269, 313, 315, 343, 349, 571, 573, 648, 649, 654, 655; ζ = 1/2: 82, 82, 122, 126, 149, 149, 225, 234, 253, 255, 257, 258, 272, 274, 317, 318, 341, 347, 561, 563, 646, 647, 661, 662.", "Along (ζ, ζ, 0), ζ = 0: as above; ζ = 1/6*: 84, 89, 115, 116, 123, 125, 186, 189, 195, 198, 249, 250, 276, 277, 302, 304, 349, 355, 584, 585, 646, 647, 652, 653; ζ = 1/4: 106, 110, 124, 125, 137, 138, 219, 220, 246, 247, 265, 270, 302, 302, 306, 310, 339, 340, 564, 565, 656, 657, 659, 659; ζ = 1/3*: 124 (×2), 126 (×2), 134, 134, 236, 236, 262 (×2), 267 (×2), 308 (×2), 311 (×2), 336, 337, 556, 557, 662 (×2), 663 (×2); ζ = 1/2: 82, 82, 122, 126, 149, 149, 225, 234, 253, 255, 257, 258, 272, 274, 317, 318, 341, 347, 561, 563, 646, 647, 661, 662.", "Along (0, 0, ζ), ζ = 0: as above; ζ = 1/8*: 11 (×2), 19, 65 (×2), 88 (×2), 99 (×2), 120, 154, 196, 267 (×2), 270 (×2), 372, 380, 598, 606, 649 (×2), 651 (×2); ζ = 1/4*: 23 (×2), 38, 60 (×2), 90 (×2), 98 (×2), 106, 164, 193, 268 (×2), 270 (×2), 373, 379, 599, 605, 649 (×2), 650 (×2); ζ = 3/8*: 33 (×2), 52 (×2), 56, 91, 93 (×2), 97 (×2), 174, 189, 268 (×2), 270 (×2), 375, 378, 600, 603, 650 (×2), 650 (×2); ζ = 1/2: 43 (×4), 74 (×2), 95 (×4), 182 (×2), 269 (×4), 376 (×2), 602 (×2), 650 (×4)."]}, "run_times": {"this_calculation": ["PBEsol single point, 3 runs (8 atoms): from 4 s (128 k-points) to 12 s (1,024 k-points) on 4 vCPUs (AMD EPYC), summing to 23 s.", "PBEsol single point, 32 runs: from 13 s (8 atoms, 1,024 k-points) to 2.8 min (32 atoms, 256 k-points) on 16 vCPUs, summing to 37 min.", "PBEsol relaxation (8 atoms, 432 k-points, 6 steps): 7 s on 4 vCPUs (AMD EPYC).", "phonopy, phonon spectrum and thermal properties from given force constants (8 atoms): 2 s on 4 vCPUs (AMD EPYC).", "phonopy, phonon dispersion from given force constants (8 atoms): 2 s on 4 vCPUs (AMD EPYC).", "Together these used 9.8 vCPU-hours."]}}